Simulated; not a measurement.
{"formula": "YCd4O(BO3)3", "space_group": "Cm", "property": "large polarons", "method": {"name": "r²SCAN, by Fröhlich's model and Feynman's solution of it, from the band masses, the Born charges and the vibrations at Γ", "program": "dft", "known_error": "In our tests on six simple semiconductors and halides, the electrons' coupling lay within 20% of the value that follows from measurements in five (listed by Devreese, arXiv:cond-mat/0004497) and was half of it in CuCl (whose measured phonon we took from memory), and holes, edges of d or f bands and compounds of Pb, Bi or Po weren't tested."}, "notes": ["Masses are in electron masses, at the polar phonons' energy from each band edge, and α is the Fröhlich coupling. The model leaves out short-range forces, which can trap a carrier whatever its α.", "Here k is in the reciprocal vectors of the cell that is given.", "The remaining notes are on the crystal's structure and ground state.", "The gap in r²SCAN is typically 20 to 30% too narrow, by our tests."], "caution": "Some of these results are doubtful; see the notes after them.", "structure": {"cell": {"a": 7.924, "b": 15.726, "c": 3.491, "beta": 99.99}, "sites": [["Y", "2a", 0.0006, 0, -0.0041], ["Cd", "4b", 0.1401, 0.3882, 0.3351], ["Cd", "4b", 0.2615, 0.184, 0.6337], ["B", "2a", 0.3693, 0, 0.7062], ["B", "4b", 0.4513, 0.3039, 0.0868], ["O", "2a", 0.195, 0, 0.5832], ["O", "2a", 0.8236, 0, 0.4231], ["O", "4b", 0.0879, 0.1417, 0.0681], ["O", "4b", 0.2901, 0.324, 0.8919], ["O", "4b", 0.4556, 0.0763, 0.7671], ["O", "4b", 0.476, 0.2323, 0.3129]], "relaxed_in": "r²SCAN", "starting_structure": "a measured one from the Crystallography Open Database"}, "values": {"electron_frohlich_coupling": null, "electron_polaron_binding_meV": null, "electron_polaron_mass_m_e": null, "hole_frohlich_coupling": null, "hole_polaron_binding_meV": null, "hole_polaron_mass_m_e": null, "mean_longitudinal_polar_phonon_meV": null}, "ground_state": {"method": "r²SCAN", "program": "dft", "energy_above_hull_meV_per_atom": 5, "magnetic_order": "none"}, "notes_on_the_results": {"notes": ["A polar vibration is so soft that the coupling depends on small errors in the forces. The lowest polar one lies at 11 cm⁻¹, and its kinetic energy is 52% O, 33% Cd and 15% Y. Adding (2.5 meV)² to the square of each vibration's energy changes the coupling by more than our limit of 8%.", "ε∞ is 3.57 and ε₀ is too large to be sure of, and 1/ε∞ − 1/ε₀, as a mean over directions, is 0.194. The longitudinal polar modes that screen most lie between 28 and 163 meV. One mean stands for them only roughly. Of all this, only ε∞ counts as a value.", "Electrons, at Γ: the conductivity mass is 0.40, and α uses ⟨√m⟩² = 0.40. Summed over the polar modes, α is 2.22, and with a mean phonon of 50 meV the length √(ħ/2mω) is 13.9 Å. The polaron is bound by 113 meV, and its mass is 0.62. None of these numbers for the electrons counts as a value, since they rest on that soft vibration.", "Holes, at the zone-boundary point k = (0, 1, 0): the conductivity mass is 2.6, and α uses ⟨√m⟩² = 3.0. Summed over the polar modes, α is 5.96, and with a mean phonon of 50 meV the length √(ħ/2mω) is 5.0 Å. The polaron is bound by 335 meV, and its mass is 45. With the band's anisotropy, the coupling is taken to add to the polaron's mass as α = 7.22 would in a round band. By direction and band, the masses run from about 1.7 to 10 or more, so one mass stands for them only roughly. The polaron's binding and mass are unsure, since so strongly coupled a carrier may well trap itself and hop, which a large polaron's model doesn't describe. Another valley at the zone-boundary point k = (0, 0, 0.5), 0.10 eV further from the gap, is left out. None of these numbers for the holes counts as a value, since they rest on that soft vibration.", "The lowest vibration at Γ, at 11 cm⁻¹, is too near zero to tell whether the crystal would distort.", "The stiffness against its softest strain is too small, or too uncertain, to tell whether the structure is mechanically stable."]}, "run_times": {"this_property": ["r²SCAN DFPT Γ-point phonons, permittivity and Born charges with their ground state (18 atoms, 81 k-points, further k-points of its own for the field's response): 50 s on 16 vCPUs (AMD EPYC).", "r²SCAN single point with band energies, 2 runs (18 atoms, 48 k-points, bands at 105 k-points): 9 to 12 s each on 16 vCPUs (AMD EPYC).", "r²SCAN single point with band energies, 3 runs (18 atoms, 48 k-points, bands at 20 k-points): 18 to 23 s each on 4 vCPUs (Intel Xeon), summing to 62 s.", "Together these used 23 vCPU-minutes."]}}